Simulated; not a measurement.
{"formula": "LaRu2Zn2B", "space_group": "P4/mmm", "property": "optical response and colour of a metal", "method": {"name": "r²SCAN", "program": "dft", "known_error": "In our tests on 21 metals, its reflectance near 633 nm missed the measured one by 4 percentage points in the median, but by 19 to 28 in copper, TiN and AuAl₂, and in an earlier test by 38 in VN."}, "notes": ["The spectrum is that of independent particles, without local fields or spin–orbit coupling. The free electrons' damping isn't calculated, but taken as 0.1 eV. The transitions between bands are smeared by 0.1 eV, and their lifetimes, which would smooth peaks and dips, are left out.", "A reflectance is a flat surface's at normal incidence, and the colour is that of its mirror reflection in daylight. They and ε are means over polarisations. The film is free-standing and has that mean ε, and the sunlight is AM1.5G. The sphere is far smaller than the wavelength, and a value for a range is a mean over photon energy. The dip is the lowest clear local minimum from 390 to 750 nm, and its place is only rough.", "r²SCAN misplaces the f levels of La, so the transitions from or to them are unreliable.", "The lowest plasmon is taken as the first energy at which ε₁ rises through zero with an ε₂ under 2, or under 5 if that zero is sharp. The strongest peak of energy loss can lie far higher. Over 8 eV ε₁ often grazes zero, so the plasmon can be many eV wide, and another zero could have counted. Its energy hasn't been tested against measurement."], "values": {"unscreened_plasma_energy_of_free_electrons_eV": 3.26, "polarisation_of_plasmon_and_onset": "none, as they are those of the mean ε", "lowest_plasmon_eV": 14.24, "interband_onset_eV": null, "reflectance_percent": {"450 nm": 47, "550 nm": 48, "633 nm": 47, "650 nm": 47}, "permittivity_at_633_nm": {"ε1": 4.6, "ε2": 17}, "dip_in_reflectance": {"wavelength_nm": 720, "reflectance_percent": 43}, "interband_ε2": {"0.5 eV": 60, "0.75 eV": 43, "1 eV": 30, "1.25 eV": 16, "1.5 eV": 13, "2 eV": 17, "3 eV": 14, "5 eV": 5.6}, "colour_CIELAB": {"L*": 74, "a*": 0, "b*": 1, "C*": 1}, "sunlight_absorbed_by_an_opaque_piece_percent": 47, "daylight_through_a_10_nm_film_percent": 27, "width_of_hyperbolic_range_eV": 0.0, "absorption_of_a_small_sphere_in_water_um2_per_um3": {"400 to 700 nm": 15, "700 to 1350 nm": 7.7}, "mean_interband_ε2_from_800_to_2500_nm": 31}, "structure": {"cell": {"a": 4.203, "c": 5.55}, "sites": [["La", "1a", 0, 0, 0], ["Ru", "2e", 0, 0.5, 0.5], ["Zn", "2h", 0.5, 0.5, 0.2355], ["B", "1b", 0, 0, 0.5]], "relaxed_in": "r²SCAN", "starting_structure": "a calculated one, made by putting other elements into a structure from the Materials Project or the Crystallography Open Database and relaxing it with the learned potential PET-OMat"}, "ground_state": {"method": "r²SCAN", "program": "dft", "energy_above_hull_meV_per_atom": 0, "magnetic_order": "none"}, "notes_on_the_results": {"notes": ["The mean ε₁ first rises through zero at 1.46 eV, but with an ε₂ of 14 that is too damped to count as a plasmon. The lowest zero that is sharp, or has little loss, is the plasmon at 14.24 eV.", "Up to 8 eV, the mean ε₂ of the transitions between bands has local peaks of 17 at 2.0 eV and 7.5 at 7.2 eV. It is already over 1 at 0.3 eV, the lowest energy that is looked at, so no onset is given. A clear window, in which it stays under 1 just above the plasmon, is looked for only where the plasmon lies under 5 eV.", "At 633 nm, depending on the polarisation, it reflects 44% across c and 53% along c, a contrast of 9 points.", "Between 0.5 and 5 eV, a small sphere of it in water absorbs with its most prominent peak at 4.64 eV, where its cross-section for each volume is 76 μm² per μm³ and ε is −2.0 + 5.2i for the polarisation that absorbs most. The sphere's plasmon needs ε₁ near −3.5 and a small ε₂.", "From 1.17 eV to 1.59 eV, ε₁ is negative for one polarisation and positive for another, and that is the widest of several such stretches. But to count as hyperbolic it has to be larger in size than ε₂ in both, and no such range is 0.05 eV wide. Within that stretch it comes nearest at 1.37 eV, where ε is −6.2 + 15i across c and 6.4 + 15i along c."]}, "run_times": {"this_property": ["r²SCAN single point with independent-particle optics (6 atoms, 576 k-points, 52 empty bands, k·p interpolation between the k-points): 3.8 min on 4 vCPUs (AMD EPYC)."]}}